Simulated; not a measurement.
{"series": "Substitutes for As, and its vacancy, at the perfect 60° dislocation (Al core) in AlAs", "what_changes": "the defect", "about": "These values are gathered from the members' own records, and the series may have further members that aren't given here. A pair of members is compared in the methods that have both. The methods disagree on it if two put it in opposite orders, each by more than any stated margin, and it's otherwise too close to tell if one is within that margin. Signs are counted likewise. A percentage is null where the mean size is within the margin. Agreement between methods doesn't show that they're right.", "quantities": [{"quantity": "the binding energy at the best place found, with the Fermi level at mid-gap unless a note says otherwise, in eV (positive for attraction)", "methods_and_checks": ["Plane-wave PAW DFT, on periodic arrays of dislocations 1 to 4 nm apart. r²SCAN relaxed the structures, and the other methods are single points. This kind of calculation missed its small check against measurements. In Si, r²SCAN binds neutral O 44% and neutral B 90% more strongly than measured, and neutral Au 53% more weakly, though measurements average over sites. A weaker check of sites, mostly against images of nitride alloys, passed with 9 of 10: in eight cases in GaN, AlN and diamond (four from one experiment) r²SCAN puts the solute on the observed side of the core, as its size alone would, and in GaN it picks the dislocation that gathers more Al, but not the one that gathers more Mg. Binding energies in other hosts, and the charge levels, are unchecked."], "members": [{"member": "vacancy", "note": "Its charge is −1 at the core and +1 in the perfect crystal. Its record lists doubts.", "r²SCAN": 2.23, "HSE06": 2.12, "dielectric-dependent r²SCAN hybrid": 2.09}, {"member": "C", "note": "Its charge is −1 at the core and −1 in the perfect crystal. Its record lists doubts.", "r²SCAN": 0.9, "HSE06": 0.9, "dielectric-dependent r²SCAN hybrid": 0.95}, {"member": "N", "r²SCAN": 1.19, "HSE06": 1.18, "dielectric-dependent r²SCAN hybrid": 1.21}, {"member": "O", "note": "Its charge is −1 at the core and +1 in the perfect crystal. Its record lists doubts.", "r²SCAN": 2.03, "HSE06": 1.85, "dielectric-dependent r²SCAN hybrid": 1.93}, {"member": "Al", "r²SCAN": 1.73, "HSE06": 1.77, "dielectric-dependent r²SCAN hybrid": 1.68}, {"member": "Si", "note": "Its charge is −1 at the core and −1 in the perfect crystal. Its record lists doubts.", "r²SCAN": 0.53, "HSE06": 0.54, "dielectric-dependent r²SCAN hybrid": 0.55}, {"member": "P", "r²SCAN": 0.12, "HSE06": 0.12, "dielectric-dependent r²SCAN hybrid": 0.13}, {"member": "S", "note": "Its charge is 0 at the core and +1 in the perfect crystal.", "r²SCAN": 0.48, "HSE06": 0.36, "dielectric-dependent r²SCAN hybrid": 0.44}, {"member": "Ga", "r²SCAN": 1.73, "HSE06": 1.79, "dielectric-dependent r²SCAN hybrid": 1.72}, {"member": "Ge", "note": "Its charge is −1 at the core and −1 in the perfect crystal. Its record lists doubts.", "r²SCAN": 0.59, "HSE06": 0.62, "dielectric-dependent r²SCAN hybrid": 0.61}, {"member": "Se", "note": "Its charge is +1 at the core and +1 in the perfect crystal. Its record lists doubts.", "r²SCAN": 0.14, "HSE06": 0.14, "dielectric-dependent r²SCAN hybrid": 0.14}, {"member": "In", "note": "Its record lists doubts.", "r²SCAN": 1.74, "HSE06": 1.78, "dielectric-dependent r²SCAN hybrid": 1.65}, {"member": "Sb", "r²SCAN": 0.62, "HSE06": 0.6, "dielectric-dependent r²SCAN hybrid": 0.63}, {"member": "Te", "note": "Its charge is +1 at the core and +1 in the perfect crystal. Its record lists doubts.", "r²SCAN": 0.26, "HSE06": 0.22, "dielectric-dependent r²SCAN hybrid": 0.27}, {"member": "Bi", "r²SCAN": 0.83, "HSE06": 0.81, "dielectric-dependent r²SCAN hybrid": 0.84}], "agreement": {"margin": 0.03, "all methods": {"on_each_member's_sign": {"agree": 15, "disagree": 0}, "on_each_pair's_order": {"agree": 100, "disagree": 0, "too_close_to_tell": 5}}, "HSE06 against r²SCAN": {"on_each_member's_sign": {"agree": 15, "disagree": 0}, "on_each_pair's_order": {"agree": 100, "disagree": 0, "too_close_to_tell": 5}, "mean_difference": -0.0213, "mean_absolute_difference_as_percent_of_the_mean_size": 4.5, "mean_absolute_difference_in_changes_between_members_as_percent_of_their_mean_size": 8.7}, "dielectric-dependent r²SCAN hybrid against r²SCAN": {"on_each_member's_sign": {"agree": 15, "disagree": 0}, "on_each_pair's_order": {"agree": 100, "disagree": 0, "too_close_to_tell": 5}, "mean_difference": -0.0187, "mean_absolute_difference_as_percent_of_the_mean_size": 3.8, "mean_absolute_difference_in_changes_between_members_as_percent_of_their_mean_size": 7.1}}}]}